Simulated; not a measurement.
{"material": "amorphous SiO₂/largely crystalline HfO₂ with an oxide layer of 50% Ca and 50% Na", "family": "dipole layers between amorphous silica and largely crystalline hafnia", "design": {"dopant": "Na", "codopant": "Ca", "share": 50}, "added_cations_1e14_per_cm2": {"Ca": 3.63, "Na": 3.63}, "method": "Learned potentials made this structure. NEP89 quenched the two films, and PET-MAD relaxed them, and then, with every mass set to 25 u, melted the middle of the stack at 5000 K, held it at 3200 K for 4.5 ps, cooled it to 1400 K in 9 ps and then to 100 K, and relaxed it. r²SCAN at 500 eV (PAW, Γ point, dipole correction) then relaxed it for up to 12 steps, towards 0.12 eV/Å. Atoms tagged 0 stayed where the potentials put them, and those tagged 2 moved as one body. The undoped stacks' and crystalline oxides' values were calculated beforehand in the DFT code, with the same PAW files. A threshold shift is the vacuum step of a blank, which is the same stack with a layer of HfO₂, less this stack's.", "check_against_measurements": "This method missed its check: for six elements, differences between mean shifts were 0.32 V off, where 0.25 was allowed and predicting no change gives 0.44. That supports a large change's direction, and not its size. The other quantities are unchecked. No measured shift was compared for Ca. No measured shift was compared for Na.", "limits": "There is no silicon channel, gate metal or fixed charge, and the layer was put at the interface by hand. The potentials have no explicit long-range electrostatics. PET-MAD's energies favour large dipoles more than r²SCAN's do, so it probably exaggerates differences between layers. The slab's free faces can set its gap. The melt's height is fixed by an assumed volume for each oxide, which the added thickness mostly repeats.", "note": "This is one small glass. Its step scatters from glass to glass by 0.6 to 1.2 V, depending on the layer, so only the mean of many is a prediction. A state's shares are as the DFT code divides it among the atoms, and another division would give other shares.", "zero_of_the_shifts": "The blank only adds HfO₂ to HfO₂, which should shift nothing, yet its vacuum step lies 0.26 ± 0.05 V from that of the stack with no layer, for an unknown cause. So the zero of these shifts is unsure by about that much, and those from the blank were mostly more negative than the measured ones.", "threshold_shift_of_all_cells_V": {"mean": -1.185, "standard_error": 0.087, "cells": 128, "mean_from_the_stack_with_no_layer": -0.92}, "r2SCAN": {"vacuum_step_hafnia_less_silica_eV": -1.358, "slab_gap_eV": 3.326, "highest_filled_state_shares": {"Si": 0.05, "O": 0.94, "Hf": 0.0, "Na": 0.01, "Ca": 0.0}, "lowest_empty_state_shares": {"Si": 0.0, "O": 0.42, "Hf": 0.58, "Na": 0.0, "Ca": 0.0}, "threshold_shift_V": -0.258, "largest_force_left_eV_per_angstrom": 0.102, "dopants": {"Ca": {"effective_coordination_number": 4.47, "oxygen_bond_angstrom": 2.337, "share_of_its_oxygens_on_Si": 0.27, "share_of_its_oxygens_on_Hf": 0.8}, "Na": {"effective_coordination_number": 4.1, "oxygen_bond_angstrom": 2.348, "share_of_its_oxygens_on_Si": 0.6, "share_of_its_oxygens_on_Hf": 0.4}}, "Si_O_Si_bridges": 45, "oxygens_on_one_Si": 6, "O_O_bonds": 0}, "structure_from_the_learned_potentials": {"cell_angstrom": [10.5, 10.5, 28.0], "elements": "Si O Si O O O O O O Si O O O O Si Si O Si O Si O O O O Si O Si Si O O Si O O Si Si Si O O O Si O Si O O O Si Si Si Si O O O O O O O O O O O Si Si O O Si O O Si O O O O Hf O O O O O O O O O O O Hf Hf Hf O Hf O O O O O Hf Hf O O Hf O Hf O O O Hf O O O O Hf Hf O O Hf O O O O Hf Hf O O Hf Hf O O Hf O O Hf O O O Hf Hf O O O Hf O Hf O Hf O O O O Na Ca Ca Na Ca O Na O Na O Ca", "tags": "11101010110010101110000110000110000010011010110111100110111000100001110011112122211211121222111221212222121122212221211121121112211112211221222211111111111111", "positions_angstrom": [[4.918, 9.696, 11.316], [10.211, 0.998, 10.044], [2.296, 8.787, 11.308], [9.895, 1.526, 6.022], [5.24, 4.774, 12.075], [2.95, 8.216, 5.3], [3.728, 8.864, 12.138], [3.954, 6.67, 8.724], [7.161, 3.002, 12.786], [0.122, 0.082, 12.729], [7.539, 0.433, 5.253], [5.524, 9.154, 5.225], [1.589, 7.316, 11.574], [8.316, 4.594, 7.665], [7.868, 9.586, 11.358], [4.426, 3.384, 8.548], [3.036, 2.422, 12.567], [7.206, 4.652, 8.871], [2.018, 2.202, 10.255], [0.412, 2.685, 6.565], [1.203, 8.597, 7.211], [1.874, 0.763, 8.189], [1.94, 2.366, 6.148], [7.459, 6.151, 9.549], [8.226, 6.436, 10.965], [10.326, 4.081, 6.0], [7.068, 9.426, 5.695], [8.041, 10.284, 8.294], [0.317, 2.795, 8.194], [5.214, 8.799, 9.981], [1.543, 2.746, 13.292], [9.375, 7.399, 7.245], [2.1, 6.208, 6.794], [9.219, 7.242, 5.628], [4.06, 9.236, 5.954], [2.875, 1.327, 6.999], [1.355, 4.33, 13.216], [3.12, 4.274, 8.219], [8.546, 5.795, 5.303], [6.69, 4.164, 11.81], [6.372, 9.866, 12.064], [1.636, 7.568, 6.021], [8.126, 7.998, 11.373], [5.764, 4.244, 8.194], [7.274, 3.749, 10.248], [3.419, 2.061, 11.004], [8.265, 1.59, 6.13], [4.057, 8.286, 8.954], [0.601, 6.784, 10.346], [4.443, 2.988, 10.134], [7.691, 10.159, 9.861], [0.289, 7.352, 5.095], [3.415, 0.221, 5.955], [9.823, 6.025, 10.949], [2.698, 8.795, 9.728], [9.588, 9.929, 7.959], [7.689, 5.502, 12.161], [4.225, 0.627, 11.046], [9.024, 10.298, 12.262], [7.849, 1.303, 7.709], [10.303, 8.498, 8.008], [2.657, 5.803, 8.269], [1.475, 5.879, 9.368], [7.112, 9.356, 7.327], [8.732, 4.411, 6.121], [4.313, 8.902, 7.505], [8.168, 8.371, 5.093], [0.876, 1.616, 9.216], [0.362, 1.716, 12.765], [0.006, 8.062, 9.552], [4.19, 2.051, 7.645], [7.878, 3.098, 5.629], [4.397, 0.636, 17.404], [8.316, 2.63, 18.164], [0.664, 7.892, 18.622], [3.782, 7.139, 14.899], [0.803, 4.2, 22.906], [5.801, 7.148, 17.462], [4.304, 4.2, 22.906], [0.804, 9.449, 22.906], [9.556, 1.791, 20.896], [4.356, 4.485, 19.208], [2.665, 9.976, 17.107], [7.804, 9.448, 22.905], [7.637, 0.804, 17.431], [4.228, 6.2, 16.516], [6.164, 8.575, 18.931], [4.306, 9.448, 22.906], [2.576, 8.948, 18.911], [6.055, 9.766, 21.086], [6.053, 1.793, 20.896], [9.556, 9.765, 21.085], [9.514, 10.169, 17.332], [2.803, 7.325, 17.44], [0.964, 6.352, 17.357], [2.554, 8.298, 22.477], [4.301, 7.008, 22.844], [0.481, 7.247, 15.705], [9.555, 3.049, 22.478], [7.759, 5.035, 19.286], [4.305, 5.634, 21.376], [7.807, 4.199, 22.907], [7.807, 7.007, 22.846], [4.306, 1.759, 22.853], [9.618, 9.136, 19.015], [2.554, 4.518, 21.088], [7.767, 0.499, 15.561], [4.322, 8.21, 19.404], [9.556, 4.513, 21.084], [6.055, 3.048, 22.479], [9.556, 8.298, 22.477], [6.002, 9.884, 17.42], [0.805, 7.007, 22.85], [4.306, 0.386, 21.38], [2.549, 7.044, 20.892], [3.072, 2.3, 17.638], [0.806, 1.758, 22.852], [4.471, 1.488, 15.521], [7.689, 6.209, 17.205], [3.328, 3.042, 15.762], [2.556, 1.796, 20.898], [5.887, 1.957, 17.933], [9.597, 3.937, 18.907], [2.555, 3.05, 22.481], [0.924, 5.201, 19.287], [0.852, 10.338, 19.324], [2.421, 3.754, 18.95], [6.056, 4.516, 21.088], [6.056, 7.042, 20.894], [6.195, 3.727, 18.776], [3.992, 0.213, 19.305], [1.709, 2.338, 14.894], [0.672, 2.754, 18.616], [7.806, 0.384, 21.379], [0.804, 5.635, 21.376], [7.782, 10.24, 19.32], [6.282, 4.679, 17.04], [7.805, 1.757, 22.848], [0.806, 0.386, 21.379], [9.623, 5.231, 17.361], [7.807, 5.633, 21.377], [9.558, 7.041, 20.894], [6.055, 8.299, 22.476], [2.556, 9.77, 21.089], [1.288, 9.933, 11.764], [2.471, 4.775, 17.087], [8.036, 6.796, 15.433], [6.406, 1.264, 13.965], [2.162, 8.665, 15.226], [9.012, 9.009, 15.316], [8.926, 2.297, 11.267], [3.484, 5.524, 13.128], [8.125, 7.786, 18.451], [10.058, 5.73, 14.024], [4.319, 4.599, 15.108], [6.598, 4.668, 14.498], [0.314, 9.877, 14.167], [0.909, 0.999, 17.299]]}, "structure_after_r2SCAN": {"cell_angstrom": [10.5, 10.5, 28.0], "elements": "Si O Si O O O O O O Si O O O O Si Si O Si O Si O O O O Si O Si Si O O Si O O Si Si Si O O O Si O Si O O O Si Si Si Si O O O O O O O O O O O Si Si O O Si O O Si O O O O Hf O O O O O O O O O O O Hf Hf Hf O Hf O O O O O Hf Hf O O Hf O Hf O O O Hf O O O O Hf Hf O O Hf O O O O Hf Hf O O Hf Hf O O Hf O O Hf O O O Hf Hf O O O Hf O Hf O Hf O O O O Na Ca Ca Na Ca O Na O Na O Ca", "tags": "11101010110010101110000110000110000010011010110111100110111000100001110011112122211211121222111221212222121122212221211121121112211112211221222211111111111111", "positions_angstrom": [[4.906, 9.655, 11.323], [10.185, 0.979, 10.0], [2.288, 8.777, 11.241], [9.895, 1.526, 6.022], [5.249, 4.814, 11.709], [2.95, 8.216, 5.3], [3.691, 8.834, 12.124], [3.954, 6.67, 8.724], [7.014, 2.89, 12.605], [0.146, 0.051, 12.607], [7.539, 0.433, 5.253], [5.524, 9.154, 5.225], [1.565, 7.327, 11.552], [8.316, 4.594, 7.665], [7.846, 9.503, 11.338], [4.426, 3.384, 8.548], [3.032, 2.428, 12.532], [7.208, 4.636, 8.838], [2.002, 2.173, 10.262], [0.412, 2.685, 6.565], [1.203, 8.597, 7.211], [1.874, 0.763, 8.189], [1.94, 2.366, 6.148], [7.439, 6.118, 9.54], [8.204, 6.363, 10.958], [10.326, 4.081, 6.0], [7.068, 9.426, 5.695], [8.041, 10.284, 8.294], [0.317, 2.795, 8.194], [5.21, 8.768, 9.987], [1.453, 2.711, 13.137], [9.375, 7.399, 7.245], [2.1, 6.208, 6.794], [9.219, 7.242, 5.628], [4.06, 9.236, 5.954], [2.875, 1.327, 6.999], [1.272, 4.276, 12.993], [3.12, 4.274, 8.219], [8.546, 5.795, 5.303], [6.654, 4.086, 11.635], [6.365, 9.812, 12.053], [1.636, 7.568, 6.021], [8.055, 7.912, 11.387], [5.764, 4.244, 8.194], [7.335, 3.665, 10.14], [3.42, 2.013, 10.974], [8.265, 1.59, 6.13], [4.07, 8.274, 8.94], [0.58, 6.774, 10.336], [4.45, 2.913, 10.102], [7.682, 10.111, 9.855], [0.289, 7.352, 5.095], [3.415, 0.221, 5.955], [9.814, 6.008, 10.949], [2.701, 8.78, 9.68], [9.588, 9.929, 7.959], [7.705, 5.355, 12.103], [4.217, 0.584, 11.053], [9.056, 10.156, 12.217], [7.849, 1.303, 7.709], [10.303, 8.498, 8.008], [2.657, 5.803, 8.269], [1.472, 5.874, 9.368], [7.112, 9.356, 7.327], [8.732, 4.411, 6.121], [4.313, 8.902, 7.505], [8.168, 8.371, 5.093], [0.863, 1.606, 9.204], [0.282, 1.689, 12.61], [-0.015, 8.055, 9.551], [4.19, 2.051, 7.645], [7.878, 3.098, 5.629], [4.543, 0.299, 16.887], [8.413, 2.341, 17.74], [0.787, 7.557, 18.1], [3.99, 6.854, 14.531], [0.984, 3.816, 22.391], [5.976, 6.852, 17.019], [4.485, 3.816, 22.391], [0.985, 9.065, 22.392], [9.737, 1.407, 20.382], [4.533, 4.188, 18.676], [2.827, 9.632, 16.615], [7.985, 9.064, 22.391], [7.774, 0.53, 16.956], [4.414, 5.87, 16.123], [6.303, 8.308, 18.457], [4.486, 9.065, 22.391], [2.736, 8.596, 18.415], [6.236, 9.382, 20.572], [6.234, 1.409, 20.382], [9.736, 9.382, 20.571], [9.638, 9.876, 16.831], [2.969, 6.971, 17.029], [1.128, 6.033, 16.836], [2.734, 7.914, 21.962], [4.482, 6.624, 22.329], [0.709, 6.964, 15.198], [9.736, 2.665, 21.964], [7.949, 4.734, 18.781], [4.486, 5.25, 20.861], [7.987, 3.815, 22.392], [7.988, 6.623, 22.332], [4.487, 1.375, 22.338], [9.792, 8.845, 18.499], [2.735, 4.134, 20.573], [7.927, 0.307, 15.086], [4.484, 7.87, 18.941], [9.736, 4.129, 20.569], [6.236, 2.664, 21.965], [9.736, 7.914, 21.963], [6.18, 9.582, 16.898], [0.985, 6.623, 22.336], [4.487, 0.003, 20.866], [2.73, 6.66, 20.378], [3.276, 1.975, 17.142], [0.986, 1.374, 22.337], [4.483, 1.082, 14.971], [7.878, 5.953, 16.786], [3.483, 2.725, 15.271], [2.737, 1.412, 20.383], [6.01, 1.684, 17.338], [9.786, 3.624, 18.388], [2.735, 2.666, 21.966], [1.086, 4.856, 18.78], [1.033, 10.004, 18.804], [2.59, 3.418, 18.423], [6.237, 4.132, 20.573], [6.236, 6.658, 20.38], [6.394, 3.409, 18.254], [4.218, -0.154, 18.793], [1.64, 2.244, 14.703], [0.83, 2.428, 18.032], [7.987, -0.0, 20.864], [0.985, 5.252, 20.862], [7.946, 9.954, 18.822], [6.485, 4.41, 16.557], [7.985, 1.373, 22.334], [0.987, 0.002, 20.865], [9.791, 4.915, 16.836], [7.988, 5.249, 20.862], [9.739, 6.657, 20.38], [6.235, 7.915, 21.961], [2.736, 9.386, 20.574], [1.302, 9.962, 11.607], [2.638, 4.452, 16.6], [8.226, 6.589, 15.029], [6.41, 1.102, 13.707], [2.369, 8.391, 14.743], [9.088, 8.801, 14.842], [8.835, 2.21, 11.185], [3.504, 5.336, 12.853], [8.272, 7.499, 18.035], [10.023, 5.586, 13.729], [4.491, 4.298, 14.695], [6.777, 4.532, 14.242], [0.465, 9.863, 14.028], [1.036, 0.677, 16.631]]}, "run_times": ["melt and quench of 2 cells with the learned potential PET-MAD, 64 runs (158 atoms): 2,185 to 5,118 s each on 4 vCPUs (AMD EPYC, Intel Xeon).", "r²SCAN relaxation, 128 runs (158 atoms): 114 to 1,376 s each on 16 vCPUs (AMD EPYC, Intel Xeon).", "HSE06 single point, 4 runs (158 atoms): 381 to 628 s each on 16 vCPUs (AMD EPYC)."]}